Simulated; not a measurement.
{"formula": "BaNiSn", "space_group": "C2/m", "property": "band gap", "method": {"name": "HSE06, without phonons or spin–orbit coupling", "program": "dft", "known_error": "In our tests HSE06 closed several narrow gaps, of up to 0.3 eV, and an optical one of 0.75 eV. A zero can also be false where the real crystal has a lower symmetry."}, "values": {"band_gap_eV": 0.0, "band_gap_with_spin_orbit_eV": null}, "structure": {"cell": {"a": 12.746, "b": 4.431, "c": 6.037, "beta": 99.77}, "sites": [["Ba", "4i", 0.1106, 0, 0.3199], ["Ni", "4i", 0.2099, 0, 0.9046], ["Sn", "4i", 0.3848, 0, 0.1737]], "relaxed_in": "r²SCAN", "starting_structure": "a calculated one from the Alexandria database"}, "ground_state": {"method": "r²SCAN", "program": "dft", "energy_above_hull_meV_per_atom": 74, "band_gap_eV": 0.0, "band_gap_with_spin_orbit_eV": 0.0, "magnetic_order": "none"}, "notes_on_the_results": {"notes": ["HSE06 with spin–orbit coupling wasn't run, since so plain a metal would have no gap with it either."]}, "run_times": {"this_property": ["HSE06 single point with band energies (6 atoms, 100 k-points, bands at 7 k-points): 16 s on 16 vCPUs (AMD EPYC)."]}}